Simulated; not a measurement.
{"formula": "Ca3Ag9Al2", "space_group": "Immm", "property": "Bader charges", "method": {"name": "r²SCAN, with Bader's analysis of the density", "program": "our DFT code", "known_error": "In our tests on over 100 crystals, our DFT code's and VASP's mean charges of an element differed by 0.01 e in the median, and by about 0.3 e at most, in perchlorates, where our DFT code's match a calculation with all the electrons."}, "notes": ["Sites are numbered by element in the order of the structure's list, and are given only where an element's atoms differ by 0.05 e or more.", "A Bader charge is not an oxidation state: in a salt it's usually smaller, and in an alloy it also counts how the atoms share the space.", "Our own script averages the atoms' charges, and gives any maximum of the density on a bond between two like atoms of a non-metal or metalloid to those atoms.", "Electrons between the atoms, as in an electride, count as an atom's unless the density has a maximum there."], "structure": {"cell": {"a": 4.526, "b": 9.977, "c": 13.025}, "sites": [["Ca", "2a", 0, 0, 0], ["Ca", "4i", 0, 0, 0.3044], ["Ag", "2d", 0.5, 0, 0.5], ["Ag", "8l", 0, 0.2789, 0.1208], ["Ag", "8l", 0, 0.3616, 0.3297], ["Al", "4h", 0, 0.21, 0.5]], "relaxed_in": "r²SCAN", "starting_structure": "a calculated one from the Alexandria database"}, "values": {"mean_charges_e": {"Ca": 1.43, "Ag": -0.65, "Al": 0.78}, "charges_of_unlike_sites_e": {"Ag1": -0.49, "Ag2": -0.63, "Ag3": -0.71}, "mean_basin_volumes_Å3": {"Ca": 14.8, "Ag": 24.4, "Al": 15.3}}, "ground_state": {"method": "r²SCAN", "program": "our DFT code", "energy_above_hull_meV_per_atom": 59, "magnetic_order": "none"}, "run_times": {"this_property": ["Our DFT code, r²SCAN single point with Bader charges (14 atoms, 288 k-points): 24 s on 16 vCPUs (Intel Xeon)."]}}